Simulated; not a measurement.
{"formula": "CaCo3", "space_group": "R-3m", "property": "relaxed structure and formation energy", "method": {"name": "r²SCAN", "program": "dft", "known_error": "On magnetic metals in our tests, it missed measured formation enthalpies by 0.08 eV per atom and volumes by 2% on average. Its competing phases and elements may have used any of our builds. Put on one zero, their energies agreed within 0.13 meV per atom in nine of ten, but about one magnetic run in fifty ended in another state."}, "notes": ["A learned potential took the relaxation's first steps, and DFT finished it. No distortion of lower symmetry was looked for, except any that an order of spins or orbitals brings, so the crystal may be unstable against one.", "The hull is built from a list of measured and predicted phases of these elements, in the same method. Most of those were relaxed by a learned potential and then loosely by DFT, which in a few left the potential's cell as it was.", "In our tests the cohesive energies of 22 transition metals missed by 0.4 eV per atom on average, and a compound carries its elements' errors in proportion.", "The states at the Fermi level are averaged over about 0.1 eV.", "A label such as Ca1 counts that element's sites, in the structure's order.", "The formation energy is relative to fcc Ca and ferromagnetic fcc Co (lower in r²SCAN than its usual form).", "Our list of phases has no other structure of this formula, so none was compared.", "r²SCAN puts the magnetic metals Cr, Fe and Co too low in energy beside many of their compounds, so one that has been made can seem unstable, most of all where that element is among its competing phases. In our tests, the formation energies of CoSb, Co₂P, Zr₂Co, HfCo₂, FeGe, FeSi and Cr₃Si lay about 0.1 to 0.2 eV per atom above measured ones, but those of Pt's alloys with Cr or Fe (CrPt₃, FePt, FePt₃ and Fe₃Pt) lay about as far below.", "r²SCAN can give a metal moments that are too large, or that the real one lacks, and can choose the wrong order."], "structure": {"cell": {"a": 5.13, "c": 23.494}, "sites": [["Ca", "3a", 0, 0, 0], ["Ca", "6c", 0, 0, 0.1428], ["Co", "3b", 0, 0, 0.5], ["Co", "6c", 0, 0, 0.3315], ["Co", "18h", 0.1701, 0.8299, 0.2531]], "relaxed_in": "r²SCAN", "before_relaxation": {"source": "a calculated one from the Open Quantum Materials Database", "space_group": "R-3m", "cell": {"a": 5, "c": 23.934}, "sites": [["Ca", "3a", 0, 0, 0], ["Ca", "6c", 0, 0, 0.1412], ["Co", "3b", 0, 0, 0.5], ["Co", "6c", 0, 0, 0.3347], ["Co", "18h", 0.1656, 0.8344, 0.2521]]}}, "values": {"formation_energy_eV_per_atom": 0.121, "energy_above_hull_meV_per_atom": 121, "cohesive_energy_eV_per_atom": 3.94, "band_gap_eV": 0.0, "states_at_fermi_level_per_eV_per_atom": 0.53, "unenhanced_sommerfeld_coefficient_mJ_per_K2_per_mol_of_atoms": 1.25, "density_g_per_cm3": 6.05, "volume_Å3_per_atom": 14.87, "magnetic_order": "ferromagnetic", "kind_of_order_is_decided_in_this_method": true, "net_moment_μB_per_formula_unit": 4.69, "dimensions_of_bonding": 3, "is_polar": false, "nearest_neighbours_Å": {"Co–Co": 2.38, "Ca–Co": 2.96}, "neighbours": {"Ca1": "18 Co (6 at 2.96 and 12 at 3.18 Å) and 2 Ca at 3.35 Å", "Ca2": "12 Co (6 at 2.96, 3 at 3.00 and 3 at 3.01 Å) and 4 Ca (3 at 3.17 and 1 at 3.35 Å)", "Co1": "6 Co at 2.50 Å and 6 Ca at 3.01 Å [icosahedron]", "Co2": "9 Co (3 at 2.38, 3 at 2.41 and 3 at 2.96 Å) and 3 Ca at 2.96 Å", "Co3": "7 Co at 2.38 to 2.62 Å and 5 Ca (2 at 2.96, 1 at 3.00 and 2 at 3.18 Å) [icosahedron]"}, "lowest_mixture_of_other_formulas": [{"formula": "Co", "share_of_atoms": 0.75}, {"formula": "Ca", "share_of_atoms": 0.25}], "energy_above_that_mixture_meV_per_atom": 121}, "notes_on_the_results": {"notes": ["The relaxed crystal is itself among the listed phases, one built by analogy with a form of CaNi₃."]}, "run_times": {"relaxation_and_ground_state": ["The learned potential PET-OMat, first guess at the structure, which DFT may not use (12 atoms): 10 s on 4 vCPUs (AMD EPYC).", "r²SCAN single point, 7 runs (12 atoms): from 14 s (64 k-points, spin-polarised) to 78 s (196 k-points, spin-polarised, light settings) on 4 vCPUs (Intel Xeon), summing to 4.8 min.", "r²SCAN single point, 10 runs (spin-polarised): from 8 s (24 atoms, 98 k-points, light settings) to 82 s (24 atoms, 128 k-points, light settings) on 16 vCPUs (Intel Xeon), summing to 5.0 min.", "r²SCAN relaxation, 6 runs (spin-polarised): from 19 s (12 atoms, 500 k-points, 4 steps) to 37 s (24 atoms, 121 k-points, 9 steps) on 16 vCPUs (Intel Xeon), summing to 3.0 min.", "r²SCAN single point, 2 runs (12 atoms, 196 k-points, spin-polarised, light settings): 1.8 to 3.7 min each on 4 vCPUs (Intel Xeon).", "r²SCAN single point (24 atoms, 98 k-points, spin-polarised, light settings): 66 s on 16 vCPUs (Intel Xeon).", "r²SCAN single point with band energies (12 atoms, 500 k-points, bands at 150 k-points, spin-polarised): 26 s on 16 vCPUs (Intel Xeon).", "Together these used 3.2 vCPU-hours."]}}